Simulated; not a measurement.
{"formula": "Mn2Zn5", "space_group": "C2/c", "property": "altermagnetism and spin splitting", "method": {"name": "r²SCAN", "program": "dft", "known_error": "Its classing of a given order agreed with a second analysis for all 137 antiferromagnets in our tests, so it is as sure as the calculated order and structure."}, "notes": ["These values belong to the calculated collinear order, which may well not be the real one, and another order would have others.", "The remaining notes are on the crystal's structure and ground state.", "r²SCAN can give a metal moments that are too large, or that the real one lacks, and can choose the wrong order."], "structure": {"cell": {"a": 12.16, "b": 4.64, "c": 7.032, "beta": 94.1}, "sites": [["Mn", "8f", 0.0721, 0.1706, 0.1088], ["Zn", "4e", 0, 0.6741, 0.25], ["Zn", "8f", 0.1417, 0.3296, 0.4629], ["Zn", "8f", 0.2144, 0.1711, 0.8258]], "relaxed_in": "r²SCAN", "starting_structure": "a calculated one from the Alexandria database"}, "values": {"is_altermagnet": false, "largest_spin_moment_within_a_sphere_μB": 3.73, "best_other_order_less_best_altermagnet_meV_per_magnetic_atom": -43}, "ground_state": {"method": "r²SCAN", "program": "dft", "energy_above_hull_meV_per_atom": 41, "magnetic_order": "antiferromagnetic"}, "notes_on_the_results": {"notes": ["In the calculated order, spins are parallel out to 4.66 Å, and opposed in all of the Mn–Mn pairs at 4.75 Å and in all at 5.18 Å. The real crystal's pattern can be another.", "It isn't an altermagnet, since a translation takes one spin's atoms to the other's, which makes the two spins' bands the same at every k-point. Of the orders that were searched, the best altermagnet lies 43 meV per Mn higher. That compares the best order of each sort on the structure and k-points of the search's rougher runs, and so leaves out what each gains by relaxing."]}}